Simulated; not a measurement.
{"formula": "Sr2YAlTe5", "space_group": "Cmc2_1", "property": "band gap under pressure", "method": {"name": "r²SCAN+rVV10, from cells of slightly less and more volume with the shape and atoms relaxed, at 0 K", "program": "dft", "known_error": "In our tests of r²SCAN on nine mostly stiff crystals without moments, the gap's dE/d ln V was on average 1.0 eV from the measured one and its dE/dP 7 meV per GPa, though a soft crystal's error per GPa can be many times that."}, "notes": ["The slopes leave out spin–orbit coupling, which can change them.", "The remaining notes are on the crystal's structure and ground state.", "The gap in r²SCAN+rVV10 is typically 20 to 30% too narrow, by our tests.", "With spin–orbit coupling a gap in r²SCAN+rVV10 is usually too narrow, so it needn't be nearer the real one than the gap without."], "values": {"gap_slope_with_pressure_meV_per_GPa": -104, "gap_slope_with_log_volume_eV": 3.63, "least_direct_gap_slope_with_log_volume_eV": 3.22, "hydrostatic_bulk_modulus_GPa": 34.8}, "structure": {"cell": {"a": 4.361, "b": 19.802, "c": 13.788}, "sites": [["Sr", "4a", 0, 0.1196, 0], ["Sr", "4a", 0, 0.1237, 0.3566], ["Y", "4a", 0, 0.2044, 0.6563], ["Al", "4a", 0, 0.4393, 0.255], ["Te", "4a", 0, 0.0429, 0.6451], ["Te", "4a", 0, 0.2945, 0.0046], ["Te", "4a", 0, 0.3124, 0.3172], ["Te", "4a", 0, 0.3554, 0.6767], ["Te", "4a", 0, 0.5014, 0.4177]], "relaxed_in": "r²SCAN+rVV10", "starting_structure": "a calculated one from the Alexandria database"}, "ground_state": {"method": "r²SCAN+rVV10", "program": "dft", "energy_above_hull_meV_per_atom": 9, "band_gap_eV": 1.42, "band_gap_with_spin_orbit_eV": 1.18, "magnetic_order": "none"}, "notes_on_the_results": {"notes": ["With 2% less and more volume (steps of 0.02 in ln V), and the shape and atoms relaxed, the pressure changes by +0.73 and −0.66 GPa, which is a bulk modulus of 34.8 GPa. Each 1% of volume changes a by 0.22%, b by 0.46% and c by 0.32%.", "The r²SCAN+rVV10 gap changes by −74 meV when squeezed and by +71 meV when stretched, so dE/d ln V is 3.63 eV and dE/dP is −104.3 meV per GPa.", "The least direct gap changes by −66 meV when squeezed and by +63 meV when stretched, so its dE/d ln V is 3.22 eV and its dE/dP is −92.6 meV per GPa."]}, "run_times": {"this_property": ["r²SCAN+rVV10 relaxation in a fixed cell, 8 runs (18 atoms, 80 k-points): from 24 s (1 step) to 95 s (5 steps) on 16 vCPUs, summing to 7.4 min.", "r²SCAN+rVV10 single point with band energies, 3 runs (18 atoms, 20 k-points, bands at 21 k-points): 15 to 19 s each on 16 vCPUs (Intel Xeon), summing to 49 s.", "Together these used 2.2 vCPU-hours."]}}